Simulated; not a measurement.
{"formula": "Mn2Rh5SnB2", "space_group": "P4/mbm", "property": "Bader charges", "method": {"name": "r²SCAN, with Bader's analysis of the density", "program": "our DFT code", "known_error": "In our tests on over 100 crystals, our DFT code's and VASP's mean charges of an element differed by 0.01 e in the median, and by about 0.3 e at most, in perchlorates, where our DFT code's match a calculation with all the electrons."}, "notes": ["Sites are numbered by element in the order of the structure's list, and are given only where an element's atoms differ by 0.05 e or more.", "A Bader charge is not an oxidation state: in a salt it's usually smaller, and in an alloy it also counts how the atoms share the space.", "Our own script averages the atoms' charges, and gives any maximum of the density on a bond between two like atoms of a non-metal or metalloid to those atoms.", "Electrons between the atoms, as in an electride, count as an atom's unless the density has a maximum there.", "The values leave out spin–orbit coupling.", "The remaining notes are on the crystal's structure and ground state.", "r²SCAN can give a metal moments that are too large, or that the real one lacks, and can choose the wrong order."], "values": {"mean_charges_e": {"Mn": 0.98, "Rh": -0.53, "Sn": 0.62, "B": 0.04}, "charges_of_unlike_sites_e": {"Rh1": -0.42, "Rh2": -0.56}, "mean_basin_volumes_Å3": {"Mn": 11.4, "Rh": 16.2, "Sn": 14.9, "B": 6.9}}, "structure": {"cell": {"a": 9.487, "c": 2.948}, "sites": [["Mn", "4g", 0.1761, 0.6761, 0], ["Rh", "2c", 0, 0.5, 0.5], ["Rh", "8j", 0.0722, 0.222, 0.5], ["Sn", "2a", 0, 0, 0], ["B", "4g", 0.3775, 0.8775, 0]], "relaxed_in": "r²SCAN", "starting_structure": "a calculated one from the Alexandria database"}, "ground_state": {"method": "r²SCAN", "program": "our DFT code", "energy_above_hull_meV_per_atom": 0, "magnetic_order": "antiferromagnetic"}, "run_times": {"this_property": ["Our DFT code, r²SCAN single point with Bader charges (40 atoms, 160 k-points, spin-polarised): 5.4 min on 16 vCPUs (Intel Xeon)."]}}